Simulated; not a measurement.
{"formula": "Bi7Sb", "space_group": "Cm", "property": "Mössbauer parameters", "of": {"nucleus": "121Sb"}, "method": {"name": "r²SCAN+rVV10", "program": "dft", "known_error": "In our tests its isomer shifts missed 16 measured ones by 0.5 mm/s on average, and its quadrupole couplings missed 83 measured ones of various elements, three of them Sb's, by 10% in the median."}, "notes": ["The parameters are for atoms at rest. Velocities are for the γ ray of 37.13 keV. The coupling is eQVzz, for the ground level's tabulated quadrupole moment Q of −543 mb (Stone, IAEA, INDC(NDS)-0833, 2021).", "The isomer shift is against InSb, from the density at the nucleus by a straight line that is fitted to the measured shifts of 16 sites. In our tests that line put InSb itself at +0.47 mm/s, and not at zero. How well it ranks similar crystals hasn't been tested.", "Spin–orbit coupling is left out, which can move the gradients at and beside Bi and Sb. In our tests it moved some heavy elements' by next to nothing, and Bi's in Bi₂Se₃ by over half."], "values": {"sites": {"Sb": {"isomer_shift_mm_per_s": -2.24, "quadrupole_coupling_mm_per_s": 2.88, "Vzz_1e21_V_per_m2": -6.57, "asymmetry": 0.26, "Vzz_axis": "at 67° to its shortest bond (to Bi)"}}}, "structure": {"cell": {"a": 9.533, "b": 9, "c": 7.78, "beta": 122.85}, "sites": [["Bi", "2a", 0, 0, 0], ["Bi", "2a", 0.203, 0, 0.4687], ["Bi", "2a", 0.5054, 0, 0.0147], ["Bi", "4b", 0.0038, 0.2536, 0.5036], ["Bi", "4b", 0.2041, 0.2507, 0.9723], ["Sb", "2a", 0.6994, 0, 0.4712]], "relaxed_in": "r²SCAN+rVV10", "starting_structure": "a calculated one from the Open Quantum Materials Database"}, "ground_state": {"method": "r²SCAN+rVV10", "program": "dft", "energy_above_hull_meV_per_atom": 5, "magnetic_order": "none"}, "notes_on_the_results": {"notes": ["By Löwdin's projections, Sb's valence shell holds 1.79 s and 3.28 p electrons, of which the p orbital along the axis of Vzz holds 1.16 electrons, and the two across it 1.06 each on average. These counts move charge from anions to cations, so they compare only between sites with like neighbours, and to about 0.03 electron. In our tests an imbalance of under 0.2 electron followed the gradient poorly. In a few test crystals an s electron was worth about −19 mm/s of shift, and a p electron +1.", "The remaining notes are on the crystal's structure and ground state.", "Spin–orbit coupling takes the ground state's density of states at the Fermi level from 0.07 to 0.03 per eV per atom."]}, "run_times": {"this_property": ["r²SCAN+rVV10 single point with electric field gradients, 2 runs (8 atoms): 32 s (704 k-points) and 52 s (1,485 k-points) on 16 vCPUs (AMD EPYC).", "r²SCAN+rVV10 single point (8 atoms, 320 k-points): 27 s on 16 vCPUs (AMD EPYC).", "Together these used 30 vCPU-minutes."]}}